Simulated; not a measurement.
{"material": "amorphous Si₀.₉Zr₀.₁O₂ on 4H-SiC", "family": "amorphous insulators on GaN and silicon carbide", "design": {"channel": "4H-SiC", "host": "Si", "guest": "Zr", "share": 0.1, "nitrogen": 0}, "what": "one cell of amorphous Si₀.₉Zr₀.₁O₂", "formula": "Zr4O76Si34", "method": "Quenched from the melt with the learned potential PET-MAD, which also gave the vibrations, and relaxed with its cell in r²SCAN (our DFT code). The gap with vibrations is from one snapshot, so its difference from the gap at rest is noisy. A gap is at Γ. It passes over one filled level for every 20 anions, and up to as many empty ones that are spread over fewer than ten atoms. The optical permittivity is from r²SCAN in VASP.", "check_against_measurements": {"summary": "Barriers for holes were compared with 18 photoemission values from three groups, mostly of simple oxides on GaN. A change of insulator within one group's values was 0.63 eV off, against 1.03 eV for predicting no change, but among the metal oxides alone it was hardly better than predicting no change. Barriers for electrons failed the same check (1.6 eV off, no better than no change), and oxynitrides, the interface's own dipole and the other properties are unchecked.", "properties": {"barrier for holes": {"bar": "missed, with an error in a change of 0.63 eV, where 0.5 was allowed and predicting no change gives 1.03", "least_change_taken_as_resolved": "0.65 eV"}}, "failed": {"barrier for electrons": "an error in a change of 1.63 eV, against a bar of 0.50 and 1.60 for predicting no change"}}, "known_limit": "Against 12 measured cases on GaN and SiC, ten of this method's conduction edges were within about 0.8 eV, as often high as low. MgO's was about 3 eV too low, and that of an oxide of Al and Ti 1.5 eV too high. So a change in the barrier for electrons between insulators was no better than predicting none.", "caveats": ["By our own rule, a cell is partly crystallised if its cations' strongest Bragg peak is over half a perfect crystal's. Glassy ones have 0.15 to 0.4 of it, and some lie between.", "The hybrid's gaps of these glasses can miss those of real films by about 2 eV either way. Silica's is 9.9 eV against a measured 8.9 (Afanas'ev and Stesmans, 2000), and MgO's barriers on GaN are 2.3 eV for holes and 0.1 for electrons, against a measured 1.2 and 2.8 (Supardan and colleagues, 2019)."], "quench_ps": 13.8, "partly_crystallised": false, "density_g_cm3": 2.573, "optical_permittivity_zz": 2.307, "gap_ev": {"r2scan": 5.927, "hse06": 7.139, "dielectric_dependent_pbe0": 9.867, "dielectric_dependent_pbe0_with_vibrations": 9.49}, "cations": {"Si": {"anions_around": 4.0, "median_bond_angstrom": 1.62}, "Zr": {"anions_around": 5.75, "median_bond_angstrom": 2.026}}, "largest_force_left_ev_angstrom": 0.066, "structure_from_learned_potential": {"lattice_angstrom": [[11.807, 0.0, 0.0], [0.0, 11.807, 0.0], [0.0, 0.0, 11.807]], "sites_fractional": [["Zr", 0.2216, 0.6249, 0.8734], ["Si", 0.5639, 0.9231, 0.9609], ["Si", 0.0966, 0.3914, 0.1518], ["Si", 0.1668, 0.4542, 0.6103], ["Si", 0.654, 0.7039, 0.0257], ["O", 0.3024, 0.4391, 0.6145], ["O", 0.9018, 0.1876, 0.4611], ["O", 0.257, 0.0045, 0.5693], ["Si", 0.0015, 0.5733, 0.032], ["O", 0.4401, 0.934, 0.9119], ["O", 0.6554, 0.4693, 0.3619], ["O", 0.0893, 0.2791, 0.868], ["Si", 0.6707, 0.3716, 0.2663], ["O", 0.0619, 0.0269, 0.4608], ["O", 0.7722, 0.291, 0.3119], ["O", 0.2179, 0.4597, 0.8465], ["O", 0.3613, 0.6095, 0.9544], ["O", 0.9398, 0.9081, 0.0476], ["O", 0.5482, 0.3121, 0.2585], ["Si", 0.9888, 0.8329, 0.8247], ["O", 0.0295, 0.9639, 0.8535], ["Si", 0.8039, 0.5205, 0.8973], ["Si", 0.7819, 0.6084, 0.6528], ["Si", 0.6401, 0.8716, 0.1924], ["O", 0.7178, 0.1958, 0.791], ["O", 0.855, 0.8194, 0.8325], ["O", 0.6275, 0.8025, 0.9253], ["O", 0.9546, 0.6834, 0.1013], ["O", 0.1467, 0.4711, 0.2493], ["Si", 0.4068, 0.246, 0.7967], ["O", 0.854, 0.9731, 0.4243], ["Si", 0.1919, 0.9853, 0.4491], ["Si", 0.6502, 0.4403, 0.4974], ["O", 0.5434, 0.8564, 0.7101], ["O", 0.1357, 0.5897, 0.013], ["O", 0.7228, 0.3247, 0.5232], ["O", 0.4496, 0.9896, 0.3457], ["Zr", 0.7092, 0.8701, 0.7469], ["O", 0.6916, 0.1239, 0.426], ["Zr", 0.392, 0.3388, 0.2221], ["O", 0.7355, 0.7355, 0.6548], ["Si", 0.0203, 0.7974, 0.0613], ["O", 0.7936, 0.3904, 0.939], ["Si", 0.6345, 0.1581, 0.8921], ["Si", 0.0374, 0.6687, 0.6264], ["O", 0.7144, 0.7767, 0.1258], ["O", 0.0298, 0.1038, 0.0524], ["O", 0.334, 0.7176, 0.1458], ["O", 0.0449, 0.7769, 0.7122], ["Si", 0.215, 0.4946, 0.3664], ["Si", 0.263, 0.8321, 0.1171], ["O", 0.5052, 0.1813, 0.8635], ["O", 0.9864, 0.4554, 0.1007], ["O", 0.6436, 0.0168, 0.8987], ["O", 0.2429, 0.0633, 0.3504], ["O", 0.8633, 0.0859, 0.9066], ["Si", 0.8327, 0.1207, 0.7742], ["O", 0.7126, 0.9676, 0.257], ["O", 0.3153, 0.9443, 0.1737], ["O", 0.7969, 0.0108, 0.701], ["O", 0.7104, 0.402, 0.1389], ["O", 0.7112, 0.5444, 0.557], ["O", 0.4611, 0.584, 0.6808], ["O", 0.1372, 0.4643, 0.4765], ["O", 0.2053, 0.8545, 0.4086], ["O", 0.3218, 0.4079, 0.3563], ["O", 0.8643, 0.2383, 0.1025], ["O", 0.2654, 0.983, 0.7918], ["Si", 0.5158, 0.8774, 0.395], ["Si", 0.0608, 0.2437, 0.7372], ["Si", 0.2551, 0.0721, 0.6885], ["O", 0.9158, 0.6091, 0.625], ["O", 0.2426, 0.6295, 0.3751], ["O", 0.1274, 0.5729, 0.6778], ["O", 0.5573, 0.8096, 0.2815], ["O", 0.0715, 0.705, 0.5002], ["O", 0.0597, 0.2709, 0.2031], ["Si", 0.2041, 0.7286, 0.4644], ["Si", 0.2013, 0.3439, 0.917], ["Si", 0.4061, 0.6149, 0.0841], ["Zr", 0.4314, 0.7464, 0.6427], ["O", 0.137, 0.138, 0.6982], ["O", 0.2737, 0.7237, 0.5797], ["O", 0.7644, 0.5363, 0.7688], ["O", 0.3226, 0.768, 0.7918], ["O", 0.6667, 0.2211, 0.0089], ["O", 0.4539, 0.7962, 0.4811], ["O", 0.1275, 0.8203, 0.1435], ["O", 0.2574, 0.8461, 0.9793], ["O", 0.5211, 0.4237, 0.5411], ["O", 0.4009, 0.4904, 0.1406], ["Si", 0.9665, 0.018, 0.9655], ["Si", 0.436, 0.4545, 0.6455], ["Si", 0.9733, 0.1753, 0.1572], ["Si", 0.7741, 0.2327, 0.4359], ["O", 0.3693, 0.1673, 0.2101], ["O", 0.5369, 0.6574, 0.0749], ["O", 0.9355, 0.558, 0.9122], ["O", 0.9531, 0.0927, 0.2649], ["O", 0.1924, 0.3607, 0.0549], ["O", 0.4573, 0.3625, 0.7461], ["O", 0.0563, 0.7652, 0.927], ["Si", 0.3491, 0.0434, 0.2652], ["Si", 0.9483, 0.0707, 0.4017], ["O", 0.9306, 0.2033, 0.7257], ["O", 0.6327, 0.9179, 0.4589], ["Si", 0.3227, 0.8842, 0.8653], ["O", 0.3572, 0.1644, 0.6974], ["Si", 0.7631, 0.3123, 0.0479], ["Si", 0.7229, 0.995, 0.3925], ["O", 0.311, 0.2659, 0.8932], ["O", 0.7285, 0.6043, 0.9754], ["O", 0.5649, 0.9361, 0.0956], ["O", 0.0913, 0.3512, 0.6581]]}, "structure_after_r2scan": {"lattice_angstrom": [[11.957, 0.105, -0.101], [0.105, 11.542, -0.035], [-0.101, -0.035, 11.861]], "sites_fractional": [["Zr", 0.2113, 0.6307, 0.8771], ["Si", 0.5657, 0.9229, 0.9628], ["Si", 0.1009, 0.3834, 0.1548], ["Si", 0.1666, 0.4537, 0.6083], ["Si", 0.6523, 0.6957, 0.0207], ["O", 0.3012, 0.4422, 0.6202], ["O", 0.9014, 0.1859, 0.4602], ["O", 0.2596, 0.0008, 0.5723], ["Si", 0.0058, 0.5736, 0.0407], ["O", 0.441, 0.9313, 0.9179], ["O", 0.6473, 0.4706, 0.3638], ["O", 0.0869, 0.2727, 0.8618], ["Si", 0.67, 0.3743, 0.2656], ["O", 0.0662, 0.0288, 0.4603], ["O", 0.7723, 0.2938, 0.313], ["O", 0.2002, 0.4634, 0.8475], ["O", 0.3527, 0.6071, 0.9519], ["O", 0.9389, 0.9128, 0.0428], ["O", 0.5522, 0.3097, 0.2521], ["Si", 0.9853, 0.8363, 0.8227], ["O", 0.0275, 0.9688, 0.8515], ["Si", 0.8129, 0.5145, 0.8965], ["Si", 0.7851, 0.6046, 0.6512], ["Si", 0.6412, 0.8615, 0.1938], ["O", 0.7112, 0.2017, 0.7907], ["O", 0.8543, 0.8237, 0.8351], ["O", 0.6294, 0.8005, 0.9247], ["O", 0.9563, 0.6894, 0.1024], ["O", 0.1715, 0.4526, 0.2481], ["Si", 0.4033, 0.25, 0.7966], ["O", 0.8601, 0.9653, 0.4272], ["Si", 0.1955, 0.9884, 0.4504], ["Si", 0.6444, 0.4387, 0.4984], ["O", 0.5417, 0.8619, 0.7121], ["O", 0.1373, 0.5929, 0.0218], ["O", 0.7181, 0.3201, 0.5223], ["O", 0.4539, 0.9911, 0.3476], ["Zr", 0.7058, 0.8732, 0.7502], ["O", 0.6965, 0.1184, 0.4193], ["Zr", 0.3951, 0.343, 0.2294], ["O", 0.7337, 0.7324, 0.6644], ["Si", 0.0218, 0.8016, 0.0591], ["O", 0.8018, 0.3839, 0.9425], ["Si", 0.6312, 0.1617, 0.8907], ["Si", 0.0326, 0.6726, 0.6188], ["O", 0.7106, 0.7609, 0.1272], ["O", 0.0293, 0.1073, 0.052], ["O", 0.3376, 0.7209, 0.1422], ["O", 0.0367, 0.7801, 0.7088], ["Si", 0.2253, 0.4905, 0.3695], ["Si", 0.2626, 0.8369, 0.1166], ["O", 0.5016, 0.1807, 0.8624], ["O", 0.9917, 0.4592, 0.1164], ["O", 0.6428, 0.0172, 0.8994], ["O", 0.2492, 0.0705, 0.3581], ["O", 0.862, 0.0949, 0.9041], ["Si", 0.8276, 0.1278, 0.7722], ["O", 0.7199, 0.9526, 0.2588], ["O", 0.3133, 0.9484, 0.1785], ["O", 0.7918, 0.0144, 0.7006], ["O", 0.7108, 0.4067, 0.14], ["O", 0.706, 0.5426, 0.5606], ["O", 0.4628, 0.5881, 0.6799], ["O", 0.1434, 0.459, 0.4729], ["O", 0.2083, 0.8567, 0.4048], ["O", 0.3403, 0.4137, 0.3703], ["O", 0.8601, 0.2339, 0.1099], ["O", 0.2686, 0.9935, 0.7971], ["Si", 0.52, 0.8749, 0.3959], ["Si", 0.0551, 0.2424, 0.7308], ["Si", 0.2522, 0.0753, 0.6882], ["O", 0.9128, 0.6132, 0.6088], ["O", 0.2396, 0.6298, 0.3725], ["O", 0.1223, 0.5753, 0.671], ["O", 0.557, 0.8042, 0.2817], ["O", 0.0716, 0.7122, 0.4964], ["O", 0.0589, 0.2654, 0.209], ["Si", 0.203, 0.7302, 0.4628], ["Si", 0.1938, 0.3422, 0.9136], ["Si", 0.4047, 0.6141, 0.0785], ["Zr", 0.4281, 0.7525, 0.6439], ["O", 0.1294, 0.1332, 0.6899], ["O", 0.2738, 0.7233, 0.5773], ["O", 0.7858, 0.5258, 0.7645], ["O", 0.3192, 0.7718, 0.7924], ["O", 0.6646, 0.2243, 0.0082], ["O", 0.4569, 0.7974, 0.483], ["O", 0.129, 0.8251, 0.1404], ["O", 0.2554, 0.8542, 0.9797], ["O", 0.5181, 0.4215, 0.5426], ["O", 0.4001, 0.49, 0.1394], ["Si", 0.9652, 0.0245, 0.9622], ["Si", 0.4351, 0.4564, 0.6457], ["Si", 0.972, 0.1714, 0.1608], ["Si", 0.7741, 0.2305, 0.4339], ["O", 0.3685, 0.1708, 0.214], ["O", 0.5344, 0.6502, 0.0619], ["O", 0.9407, 0.5533, 0.921], ["O", 0.9529, 0.0847, 0.2654], ["O", 0.1827, 0.3517, 0.05], ["O", 0.4579, 0.3661, 0.7486], ["O", 0.0567, 0.7662, 0.9241], ["Si", 0.3507, 0.0462, 0.2712], ["Si", 0.9497, 0.0663, 0.4021], ["O", 0.9244, 0.2081, 0.721], ["O", 0.6389, 0.9105, 0.4579], ["Si", 0.3229, 0.8886, 0.8683], ["O", 0.3486, 0.173, 0.6951], ["Si", 0.7625, 0.3118, 0.0511], ["Si", 0.7295, 0.9851, 0.3925], ["O", 0.3094, 0.2723, 0.8911], ["O", 0.7284, 0.5983, 0.9652], ["O", 0.5707, 0.9342, 0.0972], ["O", 0.0902, 0.3509, 0.654]]}, "run_times": ["r²SCAN and HSE06 on the channel's crystal in our DFT code (8 atoms): 8 s on 16 vCPUs (Intel Xeon).", "melt, quench and vibrations of the glass with PET-MAD, 6 runs (114 atoms): 2,374 to 2,482 s each on 4 vCPUs (AMD EPYC).", "r²SCAN relaxation of the glass in our DFT code, 6 runs (114 atoms): 124 to 277 s each on 16 vCPUs (AMD EPYC, Intel Xeon).", "levels of the glass in our DFT code, once with HSE06 and twice with dielectric-dependent PBE0, 6 runs (114 atoms): 188 to 464 s each on 16 vCPUs (AMD EPYC, Intel Xeon).", "melt and quench of the insulator on the channel with PET-MAD, 10 runs (288 atoms): 868 to 1,802 s each on 16 vCPUs (AMD EPYC, Intel Xeon).", "r²SCAN relaxation of the stack in our DFT code, 10 runs (384 atoms): 182 to 245 s each on 16 vCPUs (AMD EPYC)."]}